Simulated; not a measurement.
{"formula": "MnCo2", "space_group": "Fd-3m", "property": "Bader charges", "method": {"name": "r²SCAN, with Bader's analysis of the density", "program": "our DFT code", "known_error": "In our tests on over 100 crystals, our DFT code's and VASP's mean charges of an element differed by 0.01 e in the median, and by about 0.3 e at most, in perchlorates, where our DFT code's match a calculation with all the electrons."}, "notes": ["A Bader charge is not an oxidation state: in a salt it's usually smaller, and in an alloy it also counts how the atoms share the space.", "Our own script averages the atoms' charges, and gives any maximum of the density on a bond between two like atoms of a non-metal or metalloid to those atoms.", "Electrons between the atoms, as in an electride, count as an atom's unless the density has a maximum there.", "The remaining notes are on the crystal's structure and ground state.", "r²SCAN puts the magnetic metals Cr, Fe and Co too low in energy beside many of their compounds, so one that has been made can seem unstable, most of all where that element is among its competing phases.", "r²SCAN can give a metal moments that are too large, or that the real one lacks, and can choose the wrong order.", "r²SCAN's large moments on Mn made several metals' volumes over 5% too large in our tests."], "caution": "The crystal's structure or ground state is in some doubt; see the notes after the results.", "values": {"mean_charges_e": {"Mn": 0.63, "Co": -0.32}, "mean_basin_volumes_Å3": {"Mn": 11.9, "Co": 12.5}}, "structure": {"origin_choice": 2, "cell": {"a": 6.652}, "sites": [["Mn", "8a", 0.125, 0.125, 0.125], ["Co", "16d", 0.5, 0.5, 0.5]], "relaxed_in": "r²SCAN", "starting_structure": "a calculated one from the Open Quantum Materials Database"}, "ground_state": {"method": "r²SCAN", "program": "our DFT code", "energy_above_hull_meV_per_atom": 66, "magnetic_order": "ferromagnetic"}, "notes_on_the_results": {"notes": ["The remaining notes are on the crystal's structure and ground state.", "The crystal lies 66 meV per atom above another structure of this formula, one from our own calculations in space group Cmmm."]}, "run_times": {"this_property": ["Our DFT code, r²SCAN single point with Bader charges (6 atoms, 11×11×11 k-mesh, spin-polarised): 38 s on 4 vCPUs (Intel Xeon)."]}}